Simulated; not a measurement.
{"formula": "Y6Ge2Se3S", "space_group": "C2/m", "property": "electric field gradients and quadrupole couplings", "method": {"name": "r²SCAN", "program": "dft", "known_error": "In our tests on 74 crystals, 83 quadrupole couplings of various elements lay typically 10% from the measured ones, and within 25% four times in five, though small ones can be far off."}, "notes": ["The gradients are for atoms at rest. Vzz is the tensor's principal value of largest size. A coupling is the size of eQVzz/h, for the isotope's tabulated quadrupole moment Q (Stone, IAEA, INDC(NDS)-0833, 2021). A site's number counts its element's sites in the structure's order."], "caution": "Some of these results are doubtful; see the notes after them.", "structure": {"cell": {"a": 17.856, "b": 4.086, "c": 8.196, "beta": 103.72}, "sites": [["Y", "4i", 0.1643, 0, 0.5926], ["Y", "4i", 0.1693, 0, 0.0752], ["Y", "4i", 0.4952, 0, 0.2561], ["Ge", "4i", 0.3344, 0, 0.1696], ["Se", "2a", 0, 0, 0], ["Se", "4i", 0.3353, 0, 0.6654], ["S", "2c", 0, 0, 0.5]], "relaxed_in": "r²SCAN", "starting_structure": "a calculated one from the Alexandria database"}, "values": {"sites": {"Y1": {"Vzz_1e21_V_per_m2": 5.64, "asymmetry": 0.19}, "Y2": {"Vzz_1e21_V_per_m2": 0.95, "asymmetry": 0.31}, "Y3": {"Vzz_1e21_V_per_m2": -5.55, "asymmetry": 0.0}, "Ge": {"Vzz_1e21_V_per_m2": -0.6, "asymmetry": 0.29, "isotope": "73Ge", "quadrupole_coupling_size_MHz": 2.84, "highest_NQR_line_MHz": 0.471}, "Se1": {"Vzz_1e21_V_per_m2": -2.51, "asymmetry": 0.74}, "Se2": {"Vzz_1e21_V_per_m2": -1.77, "asymmetry": 0.2}, "S": {"Vzz_1e21_V_per_m2": -1.23, "asymmetry": 0.05, "Vzz_axis": "at 69° to its shortest bond (to Y)", "isotope": "33S", "quadrupole_coupling_size_MHz": 2.07, "highest_NQR_line_MHz": 1.03}}}, "ground_state": {"method": "r²SCAN", "program": "dft", "energy_above_hull_meV_per_atom": 17, "magnetic_order": "none"}, "notes_on_the_results": {"notes": ["By Löwdin's projections, S's p orbital along the axis of Vzz holds 1.59 electrons, and the two across it 1.59 each on average. These counts move charge from anions to cations, so they compare only between sites with like neighbours, and to about 0.03 electron. In our tests an imbalance of under 0.2 electron followed the gradient poorly.", "At Y1, Y2, Y3, Ge, Se1 and Se2, a coarser mesh of k-points may change the gradient by up to a quarter, or by 0.04 × 10²¹ V/m² where it is small."]}, "run_times": {"this_property": ["r²SCAN single point with electric field gradients, 2 runs (12 atoms): 13 s (288 k-points) and 23 s (756 k-points) on 16 vCPUs (AMD EPYC).", "r²SCAN single point (12 atoms, 288 k-points): 16 s on 16 vCPUs (AMD EPYC).", "Together these used 14 vCPU-minutes."]}}